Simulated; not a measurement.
{"formula": "Cu2P2O7", "space_group": "C2/c", "property": "band gap", "method": {"name": "HSE06, without phonons or spin–orbit coupling", "program": "dft", "known_error": "In our tests on nine magnetic oxides of copper, HSE06's gap was always wider than the measured one, by 1.4 eV on average."}, "notes": ["Whether the gap is direct is judged in the zone of the magnetic cell, which is twice as large as the crystal's primitive cell and folds its bands.", "Excitations within a partly filled d shell can absorb light far below this gap.", "The remaining notes are on the crystal's structure and ground state.", "r²SCAN can choose the wrong magnetic order, or give one to a crystal that really has none."], "structure": {"cell": {"a": 7.034, "b": 8.111, "c": 9.225, "beta": 110.72}, "sites": [["Cu", "8f", 0.0244, 0.1867, 0.4915], ["P", "8f", 0.1925, 0.4887, 0.7067], ["O", "4e", 0, 0.5599, 0.25], ["O", "8f", 0.1277, 0.0009, 0.137], ["O", "8f", 0.164, 0.3509, 0.121], ["O", "8f", 0.2229, 0.3432, 0.6134]], "relaxed_in": "r²SCAN", "starting_structure": "a measured one from the Crystallography Open Database"}, "values": {"band_gap_eV": 4.33, "gap_type": "direct", "least_direct_gap_eV": 4.33, "sizes_of_the_largest_moments_within_atomic_spheres_μB": {"Cu": 0.79}}, "ground_state": {"method": "r²SCAN", "program": "dft", "energy_above_hull_meV_per_atom": 0, "band_gap_eV": 1.61, "magnetic_order": "antiferromagnetic"}, "run_times": {"this_property": ["HSE06 single point with band energies (44 atoms, 20 k-points, bands at 3 k-points, spin-polarised): 66 s on 32 vCPUs (AMD EPYC)."]}}